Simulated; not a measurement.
{"title": "A matched pair for the selective deposition of Mo: MoCl₅, with no inhibitor, on oxidised Co and on SiO₂", "precursor": "MoCl₅ [molybdenum pentachloride]", "co-reactant": "H₂ [hydrogen]", "series": ["Selective deposition: MoCl₅ [molybdenum pentachloride], with no inhibitor, on two surfaces. The first is each member in turn, and the second is amorphous SiO₂ with 4.1 OH per nm²", "Selective deposition: each precursor, with no inhibitor, on two surfaces. The first is wurtzite CoO(0001) with 5.7 bridging OH per nm² (a model of cobalt's native oxide), and the second is amorphous SiO₂ with 4.1 OH per nm²"], "method": "Plane-wave PAW DFT, on periodic slabs. Learned potentials quenched any glass and proposed the poses and paths, and r²SCAN+rVV10 refined the lowest, so it gives the structures, bond lengths and charges. The other functionals' energies are single points on those structures, with hybrids only where the slab has a gap. A lower pose or path may exist, and only a few sorts of first reaction were searched.", "known_errors": "Such calculations failed our test of whether they predict a measured selectivity. A kinetic rule, which we fixed beforehand, turned their energies into a call of growth on one surface, on the other, or with no selectivity. It was right for 22 of 50 published cases (44%), where always saying “no selectivity” is right for 25. Of the 25 selective cases it got 6 and had 3 backwards, and it called 9 of the other 25 selective. Where all the functionals agreed it was right for 19 of 38. On 24 further cases it got 11, as does that same guess. This tests the slabs, the energies and that rule together, and says nothing of any one energy's accuracy. The simpler comparisons of rates that are given here weren't tested themselves, and neither they nor the methods' agreement should be read as a forecast of whether or where a film grows. Each surface is one small, ideal patch, which is taken to stay as it is. A rate is that of the most reactive site that was found, however scarce, so a face with few such sites can seem as reactive as one with many. Steps, grain boundaries, dirt, later reactions, the precursor's decomposition in the gas and the growth of nuclei are left out, so a ratio of first steps' rates isn't a film's selectivity. This method's transition states missed our check against measurements: r²SCAN+rVV10 put 18 of 19, mostly of small molecules on silicon and metals, lower against the gas than experiments do, and was off by 0.38 eV on average (76% of their mean size, or 3.7 decades in a rate at 250 °C), and rev-vdW-DF2 by 0.30 eV (59%). A second check judged r²SCAN+rVV10's mean errors by pass marks that we fixed beforehand. Its measurements are mostly of small molecules, and its desorptions mostly of weakly bound ones, near 200 K. The 55 free-energy barriers to desorption from metals were 22% off, mostly too high, which passes, but is no better than guessing one value for all (rev-vdW-DF2 was 30% off, mostly too low, and misses). Without Au and Ag r²SCAN+rVV10's error is 32%, which would miss. The 31 on bare oxides and graphite were 18% off, which passes (rev-vdW-DF2 was 29% off, and misses). The 20 prefactors of desorption were 1.5 decades off, mostly too high, which only just passes, but is no better than guessing one value for all. The 16 free-energy barriers to a first reaction on metals were 26% off, mostly too low, which misses (rev-vdW-DF2 was 26% off, mostly too low, and misses). The 14 free-energy barriers to a layer's decomposition on metals were 51% off, mostly too high, which misses, and is no better than guessing one value for all (rev-vdW-DF2 was 50% off, and misses). The worst was four times too high, in a perfect layer that left its fragments no free site, and 3 more layers gave no value. The 10 chances that a precursor reacts at a collision were 4.2 decades off, too high in 8, which misses, and is no better than guessing one value for all (rev-vdW-DF2 was 4.0 decades off, too high in 8, and misses). About half of those references are our estimates from the dose that saturates a face, whereas the calculation is for its best site. The 12 chances that H₂ or CH₄ reacts at a collision with a metal were 1.6 decades off, too high in 12, which passes (rev-vdW-DF2 was 1.0 decades off, too high in 10, and passes). The 43 full layers' densities were 27% off, which misses. On metals the outcome was right for 42 of 43 molecules that react on heating, and 18 of 27 that leave whole, which misses. Another 5 of its slowest cases hadn't ended. No rate was checked for a precursor of Mo, Ru or Hf, on a native oxide, or for any precursor on a layer. On the cobalt oxide, rev-vdW-DF2 and optB88-vdW nearly close the slab's gap (to 0.1 and 0.2 eV, against 0.9 in r²SCAN+rVV10 and 2.6 in HSE06-D3(BJ)), so their values there deserve less trust. For two layers' loss by heat they put the products 0.4 to 1.1 eV (18 to 36%) below r²SCAN+rVV10's, where HSE06-D3(BJ) put them 0.3 eV above. The SiO₂ slab isn't in its lowest form. The values here count from the slab as it was prepared, unless they say otherwise.", "definitions": "Energies are electronic ones, in eV, with no zero-point term. A binding energy, a top and a reaction energy count from the surface and the molecule apart, and are negative where they lie lower. A reaction's top is its highest saddle, or what stands in for one, and its products may lie higher still. Its barrier is that top above the whole molecule's bound state, as it's given. No barrier was searched between that state and the gas or a path's start, so the desorption barrier is taken as the binding's size. A reaction's values are those of the site where its path was followed, and its product may lie lower at another. A table of the fastest reaction's rates takes each method's own fastest at each temperature. A star marks what is bound to the surface, and ·H a molecule or ligand that has taken up a hydrogen.", "rates": {"about": "Rates are by transition-state theory, from each named method's energies on r²SCAN+rVV10's structures, with a value for each temperature. The spread is the range of the methods' logarithms. rev-vdW-DF2 and optB88-vdW are close kin, so their agreement shows little. Gases are ideal, with their translation, rigid rotation, symmetry number and spin. Calculated vibrations are r²SCAN+rVV10's harmonic ones, of the whole molecule and of the surface's light atoms that it engages. A small imaginary one counts as real, and any under 50 cm⁻¹ is raised to that. Estimated vibrations come from a rule of ours, which turns a gas's rigid motions into soft vibrations and is fitted to calculated ones, so their prefactors are only typical ones. On 919 calculated states, most of them outside that fit, it misses the free energy's thermal part by 12% on average (about 13-fold in a rate at 280 °C), and by far more with bulky ligands, so it's shifted to match a like calculated state where there is one. Where H₂ meets a precursor's fragment, the estimate for a top or an added product is instead the median of the like calculated ones, which misses those by 7% on average. Every site is taken to cover 0.2 nm², to match the calculated one, to ignore its neighbours and to trap each molecule that strikes it while it's empty. Desorption follows from that by detailed balance. “At once” marks a constant over kT/h, about 10¹³ s⁻¹, where this theory fails and no spread is given. A reaction's rate is how fast an unreacted site is converted for good, if that were its only reaction. A product can fall back until its by-product leaves, or until a further step uses it up, which is assumed to take a second. Only the time that a site spends unreacted is counted, so a rate can exceed that step's. The rate includes the wait for a molecule, so it can't exceed the collisions, and methods that all reach that limit may still differ on the barrier. Tunnelling, other conformers and a weakly bound molecule's free gliding are left out, so the spread isn't the whole error. These are single steps on an ideal face, and not rates of growth.", "celsius": [250, 400, 550], "pressures_Pa": {"precursor": 10, "co-reactant": 100}}, "surfaces": {"oxidised Co": {"is": "wurtzite CoO(0001) with 5.7 bridging OH per nm² (a model of cobalt's native oxide)", "note": "A real native oxide is disordered, has the metal beneath it, and is closer to Co(OH)₂ and rock-salt CoO, whose Co has six bonds. Wurtzite stands in for those because a rock-salt slab had several orbital states within about 0.1 eV, between which repeated runs differed. No Hubbard U is applied to Co.", "slab's_band_edges_from_the_vacuum_eV": {"r²SCAN+rVV10": {"highest_filled": -4.19, "lowest_empty": -3.25}, "HSE06-D3(BJ)": {"highest_filled": -5.26, "lowest_empty": -2.65}}}, "SiO₂": {"is": "amorphous SiO₂ with 4.1 OH per nm²", "note": "This is one patch of 1.5 nm² of one glass, whose sites differ from each other and from other patches'. It has strained small rings, and hollows about 5 Å deep.", "slab's_band_edges_from_the_vacuum_eV": {"r²SCAN+rVV10": {"highest_filled": -8.15, "lowest_empty": -1.93}, "HSE06-D3(BJ)": {"highest_filled": -9.09, "lowest_empty": -1.75}}}}, "precursor_on_the_clean_surfaces": {"oxidised Co": {"cell": "1.40 nm², 120 atoms before the gas, 1×1 k-points and 540 eV", "doubts": ["Some of these results are doubtful; see the notes after them."], "whole_molecule": {"held_by": "1 bond between its Mo and the face's O, 2 bonds between its Cl and the face's Co and 2 hydrogen bonds between its Cl and the face's H", "shortest_distances_Å": {"its Mo to the face's O": 1.74, "its Cl to the face's Co": 2.29, "its Cl to the face's H": 2.28}, "its_most_stretched_bond": "Mo–Cl, by 17%", "bader_charge_of_the_bound_molecule_e": -0.72, "binding_energy_eV": {"r²SCAN+rVV10": -4.48, "rev-vdW-DF2": -4.07, "optB88-vdW": -4.3, "HSE06-D3(BJ)": -4.67, "spread": "0.60 eV (13%)"}, "vibrations": "calculated", "desorption": {"log10_prefactor_per_second_at_400_C": 17.3, "log10_rate_constant_per_second": {"r²SCAN+rVV10": [-24.5, -15.2, -9.3], "rev-vdW-DF2": [-20.5, -12.1, -6.7], "optB88-vdW": [-22.8, -13.8, -8.2], "HSE06-D3(BJ)": [-26.4, -16.6, -10.4], "spread": [5.9, 4.5, 3.7]}}}, "fastest_reaction_by_r²SCAN+rVV10_at_400_C": {"equation": "MoCl₅ → MoCl₄* + Cl*", "doubts": ["Its top is the highest structure on the lowest way through all that DFT's search calculated, and may be no true saddle.", "Some of these results are doubtful; see the notes after them."], "sort": "scission of its Mo–Cl bond", "lengths_at_its_top_Å": {"Mo–Cl, parting": 3.57, "Mo–O, forming": 1.72, "Cl–Co, forming": 2.25}, "bader_charge_of_the_gas's_atoms_at_its_end_e": -1.03, "barrier_eV": {"r²SCAN+rVV10": 0.19, "rev-vdW-DF2": 0.21, "optB88-vdW": 0.2, "HSE06-D3(BJ)": 0.21, "spread": "0.02 eV (11%)"}, "top_eV": {"r²SCAN+rVV10": -4.29, "rev-vdW-DF2": -3.86, "optB88-vdW": -4.1, "HSE06-D3(BJ)": -4.46, "spread": "0.60 eV (14%)"}, "reaction_energy_eV": {"r²SCAN+rVV10": -4.38, "rev-vdW-DF2": -3.93, "optB88-vdW": -4.11, "HSE06-D3(BJ)": -3.93, "spread": "0.45 eV (10%)"}, "vibrations": "calculated", "log10_prefactor_per_second_at_400_C": 13.2, "notes_on_the_results": {"doubts": ["An approximate top stands in for its transition state, so its rate is rough. By r²SCAN+rVV10 at 400 °C its product mostly falls back, so its rate rests on the assumed further step, and would be higher if that is quicker.", "Its reaction energy is that of a lower form of the product, to which no way was calculated."]}}, "log10_rate_of_the_fastest_reaction_per_site_per_second": {"r²SCAN+rVV10": [-0.7, -0.5, -0.4], "rev-vdW-DF2": [-1.1, -0.8, -0.7], "optB88-vdW": [-1.6, -1.2, -0.9], "HSE06-D3(BJ)": [-6.9, -5.4, -4.4], "spread": [6.2, 4.9, 4.0]}, "notes_on_the_results": {"doubts": ["The face has rearranged under the bound molecule, in that 3 of its Co–O and 1 of its O–H bonds parted. The binding includes that, and no barrier to it was searched for."]}}, "SiO₂": {"cell": "1.45 nm², 101 atoms before the gas, 1×1 k-points and 540 eV", "whole_molecule": {"held_by": "1 bond between its Mo and the face's O and 1 hydrogen bond between its Cl and the face's H", "shortest_distances_Å": {"its Mo to the face's O": 2.28, "its Cl to the face's H": 2.11}, "bader_charge_of_the_bound_molecule_e": -0.04, "binding_energy_eV": {"r²SCAN+rVV10": -1.08, "rev-vdW-DF2": -0.9, "optB88-vdW": -1.18, "HSE06-D3(BJ)": -1.15, "spread": "0.28 eV (26%)"}, "vibrations": "calculated", "desorption": {"log10_prefactor_per_second_at_400_C": 17.6, "log10_rate_constant_per_second": {"r²SCAN+rVV10": [8.3, 10.4, 11.7], "rev-vdW-DF2": [10.0, 11.7, 12.8], "optB88-vdW": [7.4, 9.7, 11.1], "HSE06-D3(BJ)": [7.6, 9.9, 11.3], "spread": [2.6, 2.0, 1.7]}}}, "fastest_reaction_by_r²SCAN+rVV10_at_400_C": {"equation": "O–H* + MoCl₅ → O–MoCl₄* + HCl", "doubts": ["Some of these results are doubtful; see the notes after them."], "sort": "exchange of its Cl with the face's O–H", "lengths_at_its_top_Å": {"O–H, parting": 1.83, "H–Cl, forming": 1.31, "Mo–O, forming": 1.96}, "barrier_eV": {"r²SCAN+rVV10": 0.66, "rev-vdW-DF2": 0.6, "optB88-vdW": 0.56, "HSE06-D3(BJ)": 0.64, "spread": "0.10 eV (15%)"}, "top_eV": {"r²SCAN+rVV10": -0.41, "rev-vdW-DF2": -0.31, "optB88-vdW": -0.62, "HSE06-D3(BJ)": -0.51, "spread": "0.31 eV (76%)"}, "reaction_energy_with_the_by_product_in_the_gas_eV": {"r²SCAN+rVV10": -0.2, "rev-vdW-DF2": -0.15, "optB88-vdW": -0.4, "HSE06-D3(BJ)": -0.35, "spread": "0.25 eV (125%)"}, "the_same_with_the_product_settled_to_a_lower_form_which_the_rates_do_not_use_eV": {"r²SCAN+rVV10": -0.67, "rev-vdW-DF2": -0.5, "optB88-vdW": -0.65, "HSE06-D3(BJ)": -0.72, "spread": "0.22 eV (33%)"}, "desorption_barrier_of_the_by_product_eV": {"r²SCAN+rVV10": 0.34, "rev-vdW-DF2": 0.31, "optB88-vdW": 0.4, "HSE06-D3(BJ)": 0.37, "spread": "0.09 eV (26%)"}, "vibrations": "calculated", "log10_prefactor_per_second_at_400_C": 13.3, "notes_on_the_results": {"doubts": ["Another proposed path, which might be lower, came to nothing in DFT."]}}, "log10_rate_of_the_fastest_reaction_per_site_per_second": {"r²SCAN+rVV10": [3.1, 2.3, 1.8], "rev-vdW-DF2": [2.2, 1.6, 1.2], "optB88-vdW": [4.1, 3.7, 3.1], "HSE06-D3(BJ)": [3.8, 3.0, 2.4], "spread": [1.9, 2.1, 1.9]}, "other_reactions": [{"equation": "MoCl₅ → MoCl₄* + Cl*", "no_result": "DFT followed it, but its top, its product or its rate was unsound, so its values are left out. As calculated it wasn't clearly faster than those that are given, though it might be."}]}}, "co_reactant_on_the_clean_surface": {"oxidised Co": {"cell": "1.40 nm², 120 atoms before the gas, 1×1 k-points and 540 eV", "whole_molecule": {"held_by": "no bond or hydrogen bond, going by distances", "shortest_distances_Å": {"its H to the face's Co": 2.86}, "bader_charge_of_the_bound_molecule_e": -0.01, "binding_energy_eV": {"r²SCAN+rVV10": -0.11, "rev-vdW-DF2": -0.05, "optB88-vdW": -0.08, "HSE06-D3(BJ)": -0.12, "spread": "0.07 eV (64%)"}, "vibrations": "calculated", "desorption": {"log10_rate_constant_per_second": {"r²SCAN+rVV10": [12.9, 12.9, 12.9], "rev-vdW-DF2": ["at once", "at once", 13.2], "optB88-vdW": ["at once", 13.1, 13.0], "HSE06-D3(BJ)": [12.8, 12.8, 12.8], "spread": [null, null, 0.4]}}}, "fastest_reaction_by_r²SCAN+rVV10_at_400_C": {"equation": "OH* + H₂ → H* + H₂O (one of its paths)", "doubts": ["Some of these results are doubtful; see the notes after them."], "sort": "condensation of its H–H with the face's O–H group", "lengths_at_its_top_Å": {"H–H, parting": 0.81, "H–O, forming": 1.74, "Co–H, forming": 1.81}, "barrier_eV": {"r²SCAN+rVV10": 0.41, "rev-vdW-DF2": 0.33, "optB88-vdW": 0.36, "HSE06-D3(BJ)": 0.44, "spread": "0.11 eV (27%)"}, "top_eV": {"r²SCAN+rVV10": 0.3, "rev-vdW-DF2": 0.28, "optB88-vdW": 0.28, "HSE06-D3(BJ)": 0.32, "spread": "0.04 eV (13%)"}, "reaction_energy_with_the_by_product_in_the_gas_eV": {"r²SCAN+rVV10": 0.99, "rev-vdW-DF2": 0.51, "optB88-vdW": 0.64, "HSE06-D3(BJ)": 0.97, "spread": "0.48 eV (48%)"}, "desorption_barrier_of_the_by_product_eV": {"r²SCAN+rVV10": 1.15, "rev-vdW-DF2": 0.73, "optB88-vdW": 0.81, "HSE06-D3(BJ)": 1.19, "spread": "0.46 eV (40%)"}, "vibrations": "calculated and estimated", "notes_on_the_results": {"doubts": ["Its top has no imaginary vibration among the atoms that were moved, so it's very flat, or needs more of the face to move."]}}, "log10_rate_of_the_fastest_reaction_per_site_per_second": {"r²SCAN+rVV10": [-0.5, 0.8], "rev-vdW-DF2": [0.9, 1.8, 2.4], "optB88-vdW": [0.5, 1.6, 2.3], "HSE06-D3(BJ)": [-2.5, -0.4, 0.9]}, "other_reactions": [{"equation": "H₂ → H* + H*", "r²SCAN+rVV10": {"top_eV": 0.29, "reaction_energy_eV": -0.16}, "notes_on_the_results": {"doubts": ["At 400 °C its product mostly falls back."]}}, {"equation": "OH* + H₂ → H* + H₂O (one of its paths)", "doubts": ["Some of these results are doubtful; see the notes after them."], "r²SCAN+rVV10": {"top_eV": 0.2, "reaction_energy_with_the_by_product_in_the_gas_eV": 1.33, "the_same_with_the_product_settled_to_a_lower_form_which_the_rates_do_not_use_eV": 0.99}, "notes_on_the_results": {"doubts": ["Its rate has the by-product leave before the product takes its settled form. If the two go together, the reaction may last more readily than its rate says, by up to 3.2 decades in r²SCAN+rVV10 at 250 °C."]}}]}}, "co_reactant_on_what_the_precursor_leaves_at_250_C": {"oxidised Co": {"the_fragment": "It's the product of MoCl₅ → MoCl₄* + Cl*. The fragment is taken as given. By r²SCAN+rVV10 at 250 °C and 10 Pa it forms at 10^4.1 s⁻¹ for each site, and falls back at 10^12.0 s⁻¹. That first reaction has doubts of its own. An atom that is called the face's may be the fragment's.", "cell": "1.40 nm², 126 atoms before the gas, 1×1 k-points and 540 eV", "whole_molecule": {"held_by": "no bond or hydrogen bond, going by distances", "shortest_distances_Å": {"its H to the face's Mo": 2.28}, "bader_charge_of_the_bound_molecule_e": 0.01, "binding_energy_eV": {"r²SCAN+rVV10": -0.16, "rev-vdW-DF2": 0.03, "optB88-vdW": 0.0, "HSE06-D3(BJ)": 0.12, "spread": "0.28 eV (175%)"}, "vibrations": "calculated", "desorption": {"log10_rate_constant_per_second": {"r²SCAN+rVV10": ["at once", "at once", "at once"], "rev-vdW-DF2": ["at once", "at once", "at once"], "optB88-vdW": ["at once", "at once", "at once"], "HSE06-D3(BJ)": ["at once", "at once", "at once"]}}}, "fastest_reaction_by_r²SCAN+rVV10_at_400_C": {"equation": "MoCl₄* + H₂ → MoHCl₃* + HCl", "doubts": ["Some of these results are doubtful; see the notes after them."], "sort": "transfer of its hydrogen to the fragment's Cl", "lengths_at_its_top_Å": {"H–H, parting": 2.03, "H–Cl, forming": 1.3, "Mo–H, forming": 1.7}, "barrier_eV": {"r²SCAN+rVV10": 1.08, "optB88-vdW": 0.87, "HSE06-D3(BJ)": 0.42}, "reaction_energy_with_the_by_product_in_the_gas_eV": {"r²SCAN+rVV10": 1.3, "rev-vdW-DF2": 1.34, "optB88-vdW": 1.41, "HSE06-D3(BJ)": 0.68, "spread": "0.73 eV (56%)"}, "the_same_with_the_product_settled_to_a_lower_form_which_the_rates_do_not_use_eV": {"r²SCAN+rVV10": 1.14, "rev-vdW-DF2": 1.12, "optB88-vdW": 1.2, "HSE06-D3(BJ)": 0.58, "spread": "0.62 eV (54%)"}, "vibrations": "calculated", "log10_prefactor_per_second_at_400_C": 12.6, "notes_on_the_results": {"doubts": ["Another proposed path, which might be lower, came to nothing in DFT.", "The total spin changes on its way, and that crossing wasn't calculated.", "Bonds other than its own changed too, and the energies include that.", "A path with a saddle 0.43 eV lower was passed over, for its poorer product or its other stages."]}}, "log10_rate_of_the_fastest_reaction_per_site_per_second": {"r²SCAN+rVV10": [-6.1, -3.5, -2.0], "rev-vdW-DF2": [-6.4, -3.7, -2.0], "optB88-vdW": [-7.0, -4.1, -2.3], "HSE06-D3(BJ)": [-1.6, -0.3, 0.5], "spread": [5.4, 3.8, 2.8]}}}, "comparison": {"about": "These are calculated steps on ideal slabs, and no forecast of whether or where a film grows, even where the methods agree. A rule that we built on such steps called 22 of 50 published cases of selective deposition rightly (44%), where always saying “no selectivity” gets 25. What follows comes from the same states as the rates above. The precursor's uptake is how often an empty site gains it for at least a second. Where the bound molecule stays that long, every collision is assumed to count, less any that a calculated saddle before that state turns back. Otherwise it's the collisions times the chance of its likeliest reaction that leaves its central atom there. It has a range where a product can fall back or carry that atom off, or where the whole molecule, if it ignored its neighbours, would fill most sites but leaves within a second, as the further step that uses that state up takes a second or no time. Where r²SCAN+rVV10 has a by-product leave within that second, its calculated exit is the further step, and gives no range.", "log10_of_the_precursor's_uptake_on_oxidised Co_over_that_on_SiO₂": {"r²SCAN+rVV10": [1.0, 1.8, 2.2], "rev-vdW-DF2": [2.0, 2.5, 2.8], "optB88-vdW": [0.0, 0.4, 1.0], "HSE06-D3(BJ)": [0.3, 1.1, 1.6], "spread": [2.0, 2.1, 1.8]}, "at_400_C": "By r²SCAN+rVV10, on oxidised Co the precursor binds by 4.5 eV and stays, and is assumed to be taken up at every collision, which is an upper limit, as any barrier on its way in is left out. On oxidised Co the face has to rearrange to reach its bound state. On SiO₂ the precursor is taken up by reacting (O–H* + MoCl₅ → O–MoCl₄* + HCl), at about 10^2 s⁻¹. On SiO₂ that reaction may have an easier way than the one that is given, so the rate may be too low. Its calculated uptake is at least tenfold faster on oxidised Co by r²SCAN+rVV10, rev-vdW-DF2 and HSE06-D3(BJ), but within tenfold on the two by optB88-vdW. It's over 1 s⁻¹ on both by all 4 methods."}, "run_times": {"about": "Measured hours of all the calculations that this pair draws on, most of which other records share. A card is a GPU.", "programs": ["dft", "dft", "PET-MAD-S 1.6.0", "PET-OMat-S 1.0.0", "simple-dftd3 1.7"], "r²SCAN+rVV10": {"core_hours": 708.37, "card_hours": 4.86}, "rev-vdW-DF2": {"core_hours": 39.33}, "optB88-vdW": {"core_hours": 44.33}, "HSE06-D3(BJ)": {"core_hours": 226.96, "card_hours": 0.32}, "ωB97M-V": {"core_hours": 2.57}, "searches, and other runs": {"core_hours": 143.4, "card_hours": 0.19}}}